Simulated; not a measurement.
{"formula": "BaAg2As2", "space_group": "I4/mmm", "property": "surface energy and work function", "of": {"face": "(1 0 1)", "termination": "As, with Ag at 0.57 Å beneath it as cut"}, "method": {"name": "r²SCAN on a slab", "program": "dft", "known_error": "In our r²SCAN tests, work functions were 0.2 eV too low on average and up to 0.7 (37 faces of 16 crystals), and five elements' mean surface energies within 21% of measurement; compounds' are untested."}, "notes": ["The surface stress is rough: in our test on one face of a metal, it went from 0.8 to 1.9 N/m with the mesh and the thickness.", "The cut breaks 14.4 Ba–As (3.49 Å), 7.2 Ag–Ag (3.23 Å), 7.2 Ag–As (2.74 Å) and 3.6 As–As (2.60 Å) bonds per nm², for the two new faces together.", "The slab is bare and stoichiometric. A learned potential (PET-OMat) chose its cut and starting positions, from which r²SCAN relaxed it, with its middle held. A reconstruction may have been missed, and no other thickness was tried."], "structure": {"cell": {"a": 4.574, "c": 11.255}, "sites": [["Ba", "2a", 0, 0, 0], ["Ag", "4d", 0, 0.5, 0.25], ["As", "4e", 0, 0, 0.3844]], "relaxed_in": "r²SCAN", "starting_structure": "a measured one from the Crystallography Open Database", "slab": {"atoms": 20, "thickness_A": 16.9, "surface_cell": {"a": 4.57, "b": 6.49, "gamma": 110.6}}}, "values": {"surface_energy_J_per_m2": 0.63, "work_function_eV": 4.67, "tensile_surface_stress_averaged_over_directions_N_per_m": 1.0, "outer_atoms_move_out_from_slab_middle_A": {"As": -0.12}}, "ground_state": {"method": "r²SCAN", "program": "dft", "energy_above_hull_meV_per_atom": 17, "magnetic_order": "none"}, "notes_on_the_results": {"notes": ["Another cut of this face gives 0.66 J/m²."]}, "run_times": {"this_property": ["The learned potential PET-OMat, first guess at the structure, which DFT may not use (5 atoms): 11 s on 4 vCPUs (AMD EPYC).", "The learned potential PET-OMat, screening and relaxations of candidate slabs, 3 runs (at most 112 atoms): from 34 s (1 face) to 2.8 min (12 faces) on 16 vCPUs, summing to 4.2 min.", "r²SCAN relaxation in a fixed cell, 4 runs (cell with vacuum): from 38 s (20 atoms, 64 k-points, 5 steps) to 2.7 min (40 atoms, 24 k-points, 10 steps) on 16 vCPUs (AMD EPYC), summing to 5.5 min.", "r²SCAN single point, 6 runs: from 28 s (10 atoms, 972 k-points) to 1.7 min (40 atoms, 54 k-points, cell with vacuum) on 16 vCPUs (AMD EPYC), summing to 5.2 min.", "r²SCAN single point, 2 runs (5 atoms): 51 s (2,304 k-points) and 65 s (1,656 k-points) on 4 vCPUs (AMD EPYC).", "Together these used 4.1 vCPU-hours.", "These runs were for 4 cuts of its faces together."]}}